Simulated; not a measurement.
{"material": "amorphous Ti₀.₆Si₀.₄O₂ on Si", "family": "amorphous insulators on silicon, germanium and other cubic channels", "design": {"channel": "Si", "host": "Ti", "guest": "Si", "share": 0.4, "nitrogen": 0}, "what": "one periodic stack of amorphous Ti₀.₆Si₀.₄O₂ and Si(001), with two interfaces", "formula": "Ti24O96Si104", "method": "A stack is periodic, with two abrupt interfaces on Si(001), and has no native oxide, interlayer, hydrogen or fixed charge. The insulator has just enough extra anions to take the electrons of the faces' cut bonds. The insulator was melted and quenched between the faces by the learned potential PET-MAD, with every mass set to 25 u, under restraints that keep the channel whole, its back bonds free of anions, the anions apart and the film unpolarised. Then r²SCAN relaxed it for up to about eight steps at one k-point, with the channel's inner planes held, and lined up the two sides by the potentials at their atoms. The insulator's edges are medians over 6 cells of the glass alone, which PET-MAD quenched and r²SCAN relaxed. They are from PBE0 with 1/ε∞ of exact exchange, in one snapshot of PET-MAD's zero-point and 300 K vibrations. The channel's edges are HSE06's at r²SCAN's lattice, with the valence edge raised as spin–orbit coupling raises r²SCAN's. The code is our DFT code, but for the channel's lattice and spin–orbit shift and the glass's ε∞, which are VASP's.", "check_against_measurements": {"summary": "This method failed its check, against internal photoemission from one group on 12 channels and photoemission from seven groups on silicon. Between channels, a change in the insulator's conduction edge over the channel's valence edge was 0.68 eV off (root mean square), where 0.5 was allowed and predicting no change gives 0.70. A change of insulator was 0.69 eV off for electrons, against 0.64, and 0.87 for holes, against 0.92. Without silica, both were about twice as far off as predicting no change. Against internal photoemission, the conduction edges of insulators other than silica lay 0.5 eV too low on silicon, on average, and 0.5 eV too high on germanium. Barriers for holes were 0.7 eV too high on average, and Al₂O₃'s and HfO₂'s on silicon 0.9 to 2.3 eV too high. Nine of the alloy channels weren't compared, SiGe among them. The channel's gap, which the barrier for electrons subtracts, is unchecked, as are the density, the permittivity and the bonds.", "properties": {}}, "caveats": ["The potential feels no long-range field, and it sets where the ions near the interface end up, and so the interface's dipole. Melting eight pairs again in r²SCAN moved their mean barriers by up to 0.7 eV, and the standard errors leave that out.", "A stack has a gap if r²SCAN gives it over 0.3 eV at its one k-point. The others are averaged in, and the mean is unsound if they are the majority.", "By our own rule, a cell is partly crystallised if its cations' strongest Bragg peak is over half a perfect crystal's. Glassy ones have 0.15 to 0.4 of it, and some lie between.", "The hybrid's gaps of these glasses can miss those of real films by about 2 eV either way. Silica's is 9.9 eV against a measured 8.9 (Afanas'ev and Stesmans, 2000)."], "against_photoemission": "This very pair wasn't compared. In the check's TiO₂ on Si, the barrier for holes is 1.13 eV above one group's measured value. This design may miss by another amount.", "this_stack": {"electron_barrier_ev": 1.147, "hole_barrier_ev": 3.855, "r2scan_gap_at_one_k_point_ev": 0.04}, "mean_of_all_stacks": {"electron_barrier_ev": 0.97, "hole_barrier_ev": 4.032, "percent_with_a_gap": 70.0}, "partly_crystallised": false, "strongest_bragg_peak_of_the_cations": 0.241, "mean_atom_of_the_channel_faces": {"bonds_to_insulator_anions": 2.0, "bonds_to_insulator_cations": 0.062, "bonds_along_the_face": 0.125, "share_with_under_four_bonds": 0.0}, "largest_force_left_ev_angstrom": 0.078, "quench_ps": 13.8, "structure_from_learned_potential": {"lattice_angstrom": [[10.88, 0.0, 0.0], [0.0, 10.88, 0.0], [0.0, 0.0, 31.039]], "sites_fractional": [["Si", 0.0256, 0.0333, 0.4414], ["Si", 0.252, 0.2152, 0.4378], ["Si", 0.021, 0.4917, 0.4399], ["Si", 0.2821, 0.7783, 0.4396], ["Si", 0.5088, 0.987, 0.4473], ["Si", 0.709, 0.209, 0.4375], ["Si", 0.5033, 0.5301, 0.4403], ["Si", 0.721, 0.7234, 0.4414], ["Si", 0.1338, 0.3614, 0.3946], ["Si", 0.386, 0.105, 0.3948], ["Si", 0.1219, 0.8754, 0.3996], ["Si", 0.3759, 0.6346, 0.3919], ["Si", 0.6125, 0.3727, 0.3992], ["Si", 0.8728, 0.1237, 0.3955], ["Si", 0.6227, 0.8685, 0.396], ["Si", 0.878, 0.619, 0.4001], ["Si", 0.9982, 0.2479, 0.3507], ["Si", 0.2479, 0.9946, 0.3517], ["Si", 0.9973, 0.7488, 0.354], ["Si", 0.2495, 0.4995, 0.3515], ["Si", 0.4959, 0.2476, 0.3518], ["Si", 0.7496, 0.9954, 0.3519], ["Si", 0.5019, 0.7531, 0.3488], ["Si", 0.7483, 0.4956, 0.3543], ["Si", 0.125, 0.125, 0.3067], ["Si", 0.375, 0.375, 0.3067], ["Si", 0.125, 0.625, 0.3067], ["Si", 0.375, 0.875, 0.3067], ["Si", 0.625, 0.125, 0.3067], ["Si", 0.875, 0.375, 0.3067], ["Si", 0.625, 0.625, 0.3067], ["Si", 0.875, 0.875, 0.3067], ["Si", 0.0, 0.0, 0.2629], ["Si", 0.25, 0.25, 0.2629], ["Si", 0.0, 0.5, 0.2629], ["Si", 0.25, 0.75, 0.2629], ["Si", 0.5, 0.0, 0.2629], ["Si", 0.75, 0.25, 0.2629], ["Si", 0.5, 0.5, 0.2629], ["Si", 0.75, 0.75, 0.2629], ["Si", 0.125, 0.375, 0.2191], ["Si", 0.375, 0.125, 0.2191], ["Si", 0.125, 0.875, 0.2191], ["Si", 0.375, 0.625, 0.2191], ["Si", 0.625, 0.375, 0.2191], ["Si", 0.875, 0.125, 0.2191], ["Si", 0.625, 0.875, 0.2191], ["Si", 0.875, 0.625, 0.2191], ["Si", 0.0, 0.25, 0.1753], ["Si", 0.25, 0.0, 0.1753], ["Si", 0.0, 0.75, 0.1753], ["Si", 0.25, 0.5, 0.1753], ["Si", 0.5, 0.25, 0.1753], ["Si", 0.75, 0.0, 0.1753], ["Si", 0.5, 0.75, 0.1753], ["Si", 0.75, 0.5, 0.1753], ["Si", 0.125, 0.125, 0.1314], ["Si", 0.375, 0.375, 0.1314], ["Si", 0.125, 0.625, 0.1314], ["Si", 0.375, 0.875, 0.1314], ["Si", 0.625, 0.125, 0.1314], ["Si", 0.875, 0.375, 0.1314], ["Si", 0.625, 0.625, 0.1314], ["Si", 0.875, 0.875, 0.1314], ["Si", 0.9941, 0.0021, 0.0853], ["Si", 0.2481, 0.2549, 0.0879], ["Si", 0.9916, 0.5045, 0.0889], ["Si", 0.2459, 0.754, 0.0884], ["Si", 0.4938, 0.0053, 0.0875], ["Si", 0.7507, 0.2536, 0.0874], ["Si", 0.4943, 0.4999, 0.089], ["Si", 0.7496, 0.755, 0.0882], ["Si", 0.1206, 0.3851, 0.047], ["Si", 0.3687, 0.1306, 0.0428], ["Si", 0.1175, 0.868, 0.0426], ["Si", 0.3644, 0.622, 0.0466], ["Si", 0.6227, 0.3808, 0.0464], ["Si", 0.874, 0.1365, 0.04], ["Si", 0.621, 0.8787, 0.046], ["Si", 0.8677, 0.6262, 0.0446], ["Si", 0.0343, 0.2425, 0.9989], ["Si", 0.2254, 0.0142, 0.0012], ["Si", 0.0247, 0.7068, 0.9996], ["Si", 0.1995, 0.5447, 0.0029], ["Si", 0.5122, 0.2457, 0.001], ["Si", 0.7159, 0.0296, 0.0026], ["Si", 0.5105, 0.7294, 0.0072], ["Si", 0.721, 0.518, 0.9985], ["O", 0.9244, 0.0368, 0.8121], ["O", 0.9214, 0.5413, 0.8038], ["O", 0.9759, 0.7738, 0.7366], ["Ti", 0.9656, 0.4407, 0.8485], ["Ti", 0.3616, 0.7156, 0.7151], ["O", 0.6227, 0.6367, 0.9947], ["O", 0.5233, 0.8391, 0.9033], ["O", 0.8768, 0.4592, 0.7223], ["O", 0.7808, 0.2402, 0.9445], ["O", 0.8655, 0.4258, 0.8941], ["O", 0.9365, 0.2249, 0.5475], ["Ti", 0.8571, 0.3452, 0.5172], ["O", 0.4108, 0.5091, 0.4803], ["O", 0.7766, 0.7987, 0.5744], ["Ti", 0.391, 0.8321, 0.5232], ["Ti", 0.7693, 0.0259, 0.6928], ["Ti", 0.0353, 0.7497, 0.6721], ["O", 0.2756, 0.4818, 0.6287], ["Ti", 0.3681, 0.4691, 0.6765], ["O", 0.37, 0.8933, 0.4574], ["O", 0.3167, 0.8006, 0.7757], ["O", 0.3549, 0.6735, 0.5702], ["O", 0.0724, 0.9282, 0.6648], ["O", 0.7552, 0.8966, 0.7305], ["Ti", 0.5759, 0.2558, 0.6557], ["O", 0.8805, 0.7542, 0.6517], ["Si", 0.3693, 0.2957, 0.5277], ["O", 0.5938, 0.1345, 0.8958], ["O", 0.506, 0.5875, 0.9101], ["O", 0.5586, 0.5261, 0.5903], ["Ti", 0.2739, 0.1134, 0.8688], ["O", 0.5317, 0.94, 0.5006], ["O", 0.3384, 0.2523, 0.4789], ["O", 0.0384, 0.3413, 0.6746], ["Ti", 0.6841, 0.8745, 0.5316], ["Ti", 0.1422, 0.8234, 0.7648], ["O", 0.2018, 0.5982, 0.8055], ["Ti", 0.5981, 0.7079, 0.884], ["O", 0.7586, 0.0208, 0.543], ["O", 0.1188, 0.4363, 0.8734], ["O", 0.2559, 0.2084, 0.9159], ["Si", 0.3185, 0.154, 0.6089], ["O", 0.7649, 0.989, 0.9553], ["O", 0.3329, 0.5507, 0.7354], ["Ti", 0.7572, 0.1006, 0.9108], ["O", 0.9985, 0.6455, 0.8798], ["O", 0.9498, 0.4349, 0.4812], ["Ti", 0.5178, 0.4245, 0.9106], ["O", 0.102, 0.4654, 0.7446], ["O", 0.4733, 0.3211, 0.9584], ["O", 0.3439, 0.1762, 0.5585], ["O", 0.2756, 0.3433, 0.6977], ["O", 0.4084, 0.6551, 0.6613], ["O", 0.4159, 0.7814, 0.9726], ["O", 0.6551, 0.2134, 0.8112], ["Si", 0.8219, 0.5238, 0.7651], ["O", 0.1055, 0.8165, 0.8229], ["O", 0.0265, 0.9879, 0.5783], ["O", 0.1249, 0.1234, 0.8449], ["Si", 0.7628, 0.8095, 0.6257], ["Ti", 0.92, 0.0603, 0.5398], ["O", 0.8603, 0.4498, 0.9827], ["Ti", 0.4822, 0.8182, 0.7887], ["O", 0.1458, 0.5518, 0.4605], ["Ti", 0.1611, 0.9184, 0.6], ["O", 0.7686, 0.2519, 0.4829], ["O", 0.6269, 0.3924, 0.8669], ["O", 0.829, 0.8173, 0.805], ["Si", 0.8316, 0.7881, 0.7536], ["O", 0.7549, 0.9531, 0.6411], ["Si", 0.9792, 0.1489, 0.841], ["O", 0.9616, 0.7496, 0.9538], ["O", 0.1341, 0.5859, 0.5491], ["O", 0.1359, 0.1301, 0.4546], ["O", 0.5354, 0.7997, 0.5611], ["O", 0.2773, 0.0163, 0.6226], ["O", 0.9097, 0.1319, 0.8869], ["O", 0.5118, 0.3345, 0.5374], ["Si", 0.064, 0.0307, 0.7029], ["O", 0.9163, 0.8745, 0.8812], ["O", 0.2663, 0.9576, 0.9561], ["O", 0.6733, 0.4555, 0.9484], ["Si", 0.3775, 0.3406, 0.827], ["Ti", 0.1479, 0.6843, 0.8534], ["Si", 0.8521, 0.929, 0.8376], ["Ti", 0.5798, 0.0898, 0.8394], ["O", 0.1962, 0.7572, 0.7094], ["O", 0.2543, 0.7321, 0.8952], ["O", 0.6639, 0.1552, 0.6919], ["O", 0.4392, 0.1797, 0.6381], ["O", 0.2702, 0.9013, 0.5512], ["O", 0.2617, 0.3709, 0.7965], ["O", 0.4918, 0.3916, 0.7996], ["Ti", 0.3553, 0.8484, 0.9201], ["O", 0.0452, 0.5817, 0.6739], ["O", 0.1214, 0.121, 0.9968], ["O", 0.2052, 0.2422, 0.6228], ["O", 0.1121, 0.9758, 0.7493], ["O", 0.1439, 0.7521, 0.6206], ["O", 0.6022, 0.1258, 0.9954], ["Ti", 0.2513, 0.5477, 0.5054], ["O", 0.6363, 0.7377, 0.6382], ["O", 0.6505, 0.3066, 0.6073], ["O", 0.2425, 0.4777, 0.9582], ["O", 0.9656, 0.9992, 0.4877], ["Si", 0.6125, 0.4, 0.5683], ["Si", 0.9051, 0.7409, 0.9045], ["Ti", 0.5106, 0.6759, 0.6058], ["O", 0.7536, 0.7976, 0.4856], ["O", 0.5542, 0.713, 0.8269], ["Si", 0.2264, 0.4935, 0.7696], ["O", 0.5174, 0.3985, 0.6784], ["O", 0.7627, 0.6993, 0.9023], ["O", 0.5094, 0.7755, 0.7328], ["Si", 0.6296, 0.3601, 0.8154], ["O", 0.9562, 0.2883, 0.8246], ["O", 0.3382, 0.968, 0.8763], ["Si", 0.8058, 0.3841, 0.9387], ["Ti", 0.2187, 0.6109, 0.5961], ["O", 0.7189, 0.4368, 0.7856], ["O", 0.7396, 0.4345, 0.5447], ["O", 0.5185, 0.972, 0.8035], ["Si", 0.0136, 0.4629, 0.7026], ["O", 0.6167, 0.621, 0.4563], ["O", 0.6122, 0.1037, 0.4514], ["O", 0.3972, 0.1912, 0.8347], ["O", 0.7249, 0.9919, 0.8557], ["O", 0.3704, 0.3967, 0.876], ["Si", 0.1683, 0.2698, 0.6719], ["O", 0.0506, 0.3107, 0.9523], ["O", 0.2752, 0.4056, 0.5383], ["Ti", 0.1871, 0.3613, 0.9196], ["O", 0.9231, 0.0775, 0.7055], ["O", 0.2858, 0.7208, 0.4899], ["O", 0.1567, 0.1425, 0.6974], ["O", 0.7663, 0.6552, 0.7504]]}, "structure_after_r2scan": {"lattice_angstrom": [[10.88, 0.0, 0.0], [0.0, 10.88, 0.0], [0.0, 0.0, 31.039]], "sites_fractional": [["Si", 0.0294, 0.0343, 0.4394], ["Si", 0.2586, 0.2146, 0.436], ["Si", 0.0249, 0.4924, 0.4381], ["Si", 0.2875, 0.7802, 0.4381], ["Si", 0.5122, 0.9825, 0.4452], ["Si", 0.7085, 0.2091, 0.4355], ["Si", 0.5055, 0.5294, 0.4372], ["Si", 0.7243, 0.7218, 0.4394], ["Si", 0.1386, 0.3615, 0.3939], ["Si", 0.3884, 0.1042, 0.3919], ["Si", 0.1236, 0.8738, 0.3992], ["Si", 0.3769, 0.6354, 0.3905], ["Si", 0.6136, 0.3723, 0.3975], ["Si", 0.8749, 0.1245, 0.3949], ["Si", 0.6271, 0.8673, 0.3942], ["Si", 0.8809, 0.6185, 0.3987], ["Si", 0.9999, 0.2494, 0.3507], ["Si", 0.2474, 0.9941, 0.3511], ["Si", 0.9988, 0.7493, 0.3533], ["Si", 0.2505, 0.5004, 0.3508], ["Si", 0.4969, 0.2482, 0.3507], ["Si", 0.7514, 0.9969, 0.3514], ["Si", 0.5029, 0.754, 0.3482], ["Si", 0.7489, 0.496, 0.3536], ["Si", 0.125, 0.125, 0.3067], ["Si", 0.375, 0.375, 0.3067], ["Si", 0.125, 0.625, 0.3067], ["Si", 0.375, 0.875, 0.3067], ["Si", 0.625, 0.125, 0.3067], ["Si", 0.875, 0.375, 0.3067], ["Si", 0.625, 0.625, 0.3067], ["Si", 0.875, 0.875, 0.3067], ["Si", 0.0, 0.0, 0.2629], ["Si", 0.25, 0.25, 0.2629], ["Si", 0.0, 0.5, 0.2629], ["Si", 0.25, 0.75, 0.2629], ["Si", 0.5, 0.0, 0.2629], ["Si", 0.75, 0.25, 0.2629], ["Si", 0.5, 0.5, 0.2629], ["Si", 0.75, 0.75, 0.2629], ["Si", 0.125, 0.375, 0.2191], ["Si", 0.375, 0.125, 0.2191], ["Si", 0.125, 0.875, 0.2191], ["Si", 0.375, 0.625, 0.2191], ["Si", 0.625, 0.375, 0.2191], ["Si", 0.875, 0.125, 0.2191], ["Si", 0.625, 0.875, 0.2191], ["Si", 0.875, 0.625, 0.2191], ["Si", 0.0, 0.25, 0.1753], ["Si", 0.25, 0.0, 0.1753], ["Si", 0.0, 0.75, 0.1753], ["Si", 0.25, 0.5, 0.1753], ["Si", 0.5, 0.25, 0.1753], ["Si", 0.75, 0.0, 0.1753], ["Si", 0.5, 0.75, 0.1753], ["Si", 0.75, 0.5, 0.1753], ["Si", 0.125, 0.125, 0.1314], ["Si", 0.375, 0.375, 0.1314], ["Si", 0.125, 0.625, 0.1314], ["Si", 0.375, 0.875, 0.1314], ["Si", 0.625, 0.125, 0.1314], ["Si", 0.875, 0.375, 0.1314], ["Si", 0.625, 0.625, 0.1314], ["Si", 0.875, 0.875, 0.1314], ["Si", 0.9961, 0.0008, 0.0848], ["Si", 0.2492, 0.2548, 0.0874], ["Si", 0.9918, 0.5031, 0.0886], ["Si", 0.2479, 0.7532, 0.0878], ["Si", 0.494, 0.0063, 0.0868], ["Si", 0.7516, 0.2536, 0.0867], ["Si", 0.4957, 0.4992, 0.0881], ["Si", 0.7476, 0.7566, 0.0878], ["Si", 0.1218, 0.3839, 0.046], ["Si", 0.3712, 0.1335, 0.0411], ["Si", 0.1215, 0.8691, 0.0411], ["Si", 0.3661, 0.6206, 0.0452], ["Si", 0.6254, 0.3816, 0.0448], ["Si", 0.8747, 0.135, 0.0395], ["Si", 0.6211, 0.8806, 0.0443], ["Si", 0.8695, 0.6286, 0.0447], ["Si", 0.0351, 0.2384, 0.9988], ["Si", 0.2296, 0.0161, 0.9995], ["Si", 0.0287, 0.7063, 0.9999], ["Si", 0.1997, 0.5447, 0.0026], ["Si", 0.5161, 0.2474, 0.9984], ["Si", 0.7176, 0.0316, 0.0008], ["Si", 0.5136, 0.7287, 0.0058], ["Si", 0.7229, 0.52, 0.9963], ["O", 0.9389, 0.0374, 0.8112], ["O", 0.936, 0.5405, 0.8009], ["O", 0.9863, 0.7798, 0.7342], ["Ti", 0.9747, 0.4389, 0.8469], ["Ti", 0.3729, 0.7209, 0.7157], ["O", 0.6276, 0.6397, 0.9905], ["O", 0.5357, 0.8445, 0.9005], ["O", 0.889, 0.4648, 0.7192], ["O", 0.7865, 0.2452, 0.9422], ["O", 0.8719, 0.4286, 0.8918], ["O", 0.9417, 0.2239, 0.5438], ["Ti", 0.8589, 0.3449, 0.5152], ["O", 0.4116, 0.5055, 0.4766], ["O", 0.7881, 0.8039, 0.5729], ["Ti", 0.3966, 0.8322, 0.5239], ["Ti", 0.7801, 0.0308, 0.6916], ["Ti", 0.0469, 0.7539, 0.6719], ["O", 0.2963, 0.4863, 0.6248], ["Ti", 0.3806, 0.4756, 0.675], ["O", 0.3721, 0.8994, 0.4543], ["O", 0.3283, 0.8079, 0.7727], ["O", 0.3653, 0.68, 0.5686], ["O", 0.0854, 0.9342, 0.6626], ["O", 0.7672, 0.8975, 0.7271], ["Ti", 0.5861, 0.2619, 0.6549], ["O", 0.8938, 0.7615, 0.6494], ["Si", 0.3772, 0.2961, 0.525], ["O", 0.6023, 0.1393, 0.8929], ["O", 0.5104, 0.5908, 0.907], ["O", 0.5662, 0.5324, 0.5886], ["Ti", 0.2868, 0.1196, 0.8695], ["O", 0.5385, 0.9344, 0.4976], ["O", 0.3511, 0.2463, 0.4761], ["O", 0.0509, 0.3485, 0.671], ["Ti", 0.6911, 0.8732, 0.5302], ["Ti", 0.1535, 0.8295, 0.7635], ["O", 0.2155, 0.6022, 0.8041], ["Ti", 0.6074, 0.7094, 0.8834], ["O", 0.7622, 0.0225, 0.5384], ["O", 0.1267, 0.4305, 0.8712], ["O", 0.2673, 0.2174, 0.9159], ["Si", 0.3302, 0.1589, 0.6068], ["O", 0.7699, 0.9905, 0.9534], ["O", 0.3451, 0.555, 0.7338], ["Ti", 0.765, 0.1042, 0.91], ["O", 0.0095, 0.648, 0.8773], ["O", 0.9511, 0.4334, 0.4785], ["Ti", 0.5241, 0.4269, 0.9079], ["O", 0.1167, 0.4754, 0.7407], ["O", 0.4782, 0.3236, 0.9554], ["O", 0.3572, 0.1771, 0.5562], ["O", 0.2882, 0.3484, 0.6939], ["O", 0.4161, 0.6649, 0.6597], ["O", 0.4242, 0.7783, 0.9685], ["O", 0.6649, 0.2135, 0.8085], ["Si", 0.8342, 0.525, 0.7632], ["O", 0.1142, 0.8193, 0.8201], ["O", 0.0334, 0.9901, 0.5765], ["O", 0.138, 0.1293, 0.8442], ["Si", 0.7747, 0.8164, 0.6245], ["Ti", 0.9245, 0.0597, 0.5381], ["O", 0.8638, 0.4591, 0.9799], ["Ti", 0.4952, 0.8194, 0.7888], ["O", 0.1464, 0.5588, 0.459], ["Ti", 0.1671, 0.925, 0.6001], ["O", 0.7654, 0.2551, 0.4811], ["O", 0.6358, 0.3966, 0.8635], ["O", 0.8388, 0.8226, 0.8032], ["Si", 0.8422, 0.7911, 0.7524], ["O", 0.7654, 0.9611, 0.639], ["Si", 0.9912, 0.1502, 0.8406], ["O", 0.9705, 0.7456, 0.9525], ["O", 0.1473, 0.59, 0.5486], ["O", 0.141, 0.1307, 0.4514], ["O", 0.5444, 0.8042, 0.5606], ["O", 0.2891, 0.0213, 0.6201], ["O", 0.9187, 0.1331, 0.8856], ["O", 0.5167, 0.3439, 0.5353], ["Si", 0.076, 0.0367, 0.7008], ["O", 0.9271, 0.8743, 0.8799], ["O", 0.2764, 0.9642, 0.9535], ["O", 0.6778, 0.4583, 0.9452], ["Si", 0.3892, 0.3413, 0.8232], ["Ti", 0.1586, 0.6883, 0.8521], ["Si", 0.863, 0.932, 0.837], ["Ti", 0.5889, 0.0917, 0.8376], ["O", 0.2051, 0.7596, 0.7079], ["O", 0.266, 0.7424, 0.8912], ["O", 0.6753, 0.1612, 0.6902], ["O", 0.4499, 0.1869, 0.6362], ["O", 0.275, 0.904, 0.5496], ["O", 0.2733, 0.3718, 0.7922], ["O", 0.5036, 0.3878, 0.7943], ["Ti", 0.3669, 0.8556, 0.919], ["O", 0.0572, 0.5856, 0.6694], ["O", 0.1215, 0.1179, 0.9912], ["O", 0.2169, 0.2488, 0.6194], ["O", 0.1254, 0.982, 0.7467], ["O", 0.1526, 0.7591, 0.6187], ["O", 0.6051, 0.1276, 0.9898], ["Ti", 0.2559, 0.5465, 0.5032], ["O", 0.6481, 0.7441, 0.6366], ["O", 0.6562, 0.309, 0.605], ["O", 0.2393, 0.4837, 0.9558], ["O", 0.9714, 0.9997, 0.486], ["Si", 0.6182, 0.4053, 0.5671], ["Si", 0.9154, 0.7406, 0.9036], ["Ti", 0.5198, 0.6818, 0.6062], ["O", 0.7588, 0.7954, 0.4835], ["O", 0.5668, 0.7122, 0.8253], ["Si", 0.2379, 0.4981, 0.7682], ["O", 0.531, 0.4084, 0.6757], ["O", 0.7737, 0.6981, 0.8996], ["O", 0.523, 0.7721, 0.733], ["Si", 0.6402, 0.3609, 0.8128], ["O", 0.9647, 0.2875, 0.8219], ["O", 0.3567, 0.9747, 0.8732], ["Si", 0.8116, 0.3892, 0.9367], ["Ti", 0.23, 0.6179, 0.5958], ["O", 0.7304, 0.4362, 0.7822], ["O", 0.7447, 0.4387, 0.5424], ["O", 0.5357, 0.9737, 0.7984], ["Si", 0.0257, 0.469, 0.6998], ["O", 0.6182, 0.6209, 0.4529], ["O", 0.6097, 0.1038, 0.4481], ["O", 0.4058, 0.1922, 0.8317], ["O", 0.735, 0.9956, 0.8537], ["O", 0.3853, 0.4025, 0.8706], ["Si", 0.1799, 0.276, 0.6687], ["O", 0.0452, 0.3084, 0.9514], ["O", 0.2748, 0.4001, 0.5332], ["Ti", 0.1815, 0.3606, 0.9212], ["O", 0.9348, 0.0831, 0.7023], ["O", 0.2965, 0.721, 0.4881], ["O", 0.1685, 0.1473, 0.6931], ["O", 0.7797, 0.6572, 0.7483]]}, "definitions": "The barrier for holes is the channel's valence edge less the insulator's, and that for electrons is the insulator's conduction edge less the channel's. By our own rule, the glass's valence edge passes over one filled level for every 20 anions, which in oxides usually puts it 0.2 to 0.7 eV under the highest, and with nitrogen can put it further. Its conduction edge passes over up to as many empty levels that are spread over fewer than ten atoms.", "run_times": ["r²SCAN and HSE06 on the channel's crystal in our DFT code (8 atoms): 26 s on 16 vCPUs (Intel Xeon).", "melt, quench and vibrations of the glass with PET-MAD, 6 runs (105 atoms): 3,016 to 3,149 s each on 4 vCPUs (AMD EPYC).", "r²SCAN relaxation of the glass in our DFT code, 6 runs (105 atoms): 225 to 812 s each on 16 vCPUs (AMD EPYC, Intel Xeon).", "levels of the glass in our DFT code, once with HSE06 and twice with dielectric-dependent PBE0, 6 runs (105 atoms): 251 to 456 s each on 16 vCPUs (AMD EPYC, Intel Xeon).", "melt and quench of the insulator on the channel with PET-MAD, 10 runs (224 atoms): 830 to 1,392 s each on 16 vCPUs (AMD EPYC, Intel Xeon).", "r²SCAN relaxation of the stack in our DFT code, 10 runs (224 atoms): 126 to 405 s each on 16 vCPUs (Intel Xeon)."]}